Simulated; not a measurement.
{"formula": "NaSbS2", "space_group": "C2/c", "property": "Seebeck coefficient against doping and temperature", "of": {"carriers": "electrons"}, "method": {"name": "Boltzmann equation at a constant relaxation time, on HSE06's bands with spin–orbit coupling, as our own script fitted them to its levels and r²SCAN's", "program": "The DFT code and BoltzTraP2 26.3.1", "known_error": "In our only tests with gaps over 1 eV in r²SCAN, on three oxides and TiCoSb, whose gaps reach 2.2 eV, it fell short of all 14 measured coefficients, typically by a third."}, "notes": ["BoltzTraP2 interpolated the bands from 659 k-points that symmetry leaves distinct, and misses further points near the edges by about 2 meV.", "Each mass is that of one parabolic band with as many electrons and the same conductivity or Seebeck coefficient.", "While one sign of carrier conducts, the coefficient depends on how the relaxation time changes with energy, and not on its length. The second set of values has scattering in proportion to the density of states, which in doped crystals missed measurements by more, nearly always falling short, and sometimes had the wrong sign.", "The highest power factor is sought among the dopings of 10¹⁷ to 10²¹ per cm³ that give the coefficient the carriers' own sign, and leave the Fermi level within 0.5 eV of the gap.", "Doping only moves the Fermi level in the static crystal's bands, which is crude at 10²¹ per cm³. Phonon drag and polarons are left out, and whether the crystal can be so doped or so heated isn't calculated.", "The remaining notes are on the crystal's structure and ground state.", "The gap in r²SCAN is typically 20 to 30% too narrow, by our tests."], "caution": "Some of these results are doubtful; see the notes after them.", "structure": {"cell": {"a": 8.285, "b": 8.328, "c": 6.863, "beta": 124.58}, "sites": [["Na", "4e", 0, 0.1343, 0.25], ["Sb", "4e", 0, 0.6015, 0.25], ["S", "8f", 0.2213, 0.4114, 0.2407]], "relaxed_in": "r²SCAN", "starting_structure": "a measured one from the Crystallography Open Database"}, "values": {"net_doping_per_cm3": [1e+18, 1e+19, 1e+20, 1e+21], "seebeck_coefficient_microvolt_per_K": {"300 K": [-544, -353, -186, -52], "600 K": [-658, -460, -267, -97], "900 K": [-707, -509, -313, -127]}, "seebeck_coefficient_with_scattering_by_density_of_states_microvolt_per_K": {"300 K": [-394, -211, -110, -33], "600 K": [-564, -370, -201, -70], "900 K": [-643, -446, -259, -101]}, "seebeck_coefficient_by_axis_microvolt_per_K": {"best conducting": {"300 K": [-555, -364, -192, -51], "600 K": [-662, -464, -270, -95], "900 K": [-708, -510, -312, -125]}, "second": {"300 K": [-538, -347, -181, -54], "600 K": [-655, -458, -266, -99], "900 K": [-707, -509, -313, -129]}, "third": {"300 K": [-443, -257, -129, -56], "600 K": [-610, -415, -240, -102], "900 K": [-687, -490, -300, -128]}}, "conductivity_over_relaxation_time_1e18_per_ohm_m_s": {"300 K": [0.055, 0.55, 5.3, 58], "600 K": [0.055, 0.55, 5.5, 57], "900 K": [0.055, 0.55, 5.6, 56]}, "conductivity_over_relaxation_time_by_axis_1e18_per_ohm_m_s": {"best conducting": {"300 K": [0.081, 0.81, 8.2, 93], "600 K": [0.086, 0.86, 8.7, 91], "900 K": [0.087, 0.87, 8.8, 88]}, "second": {"300 K": [0.079, 0.79, 7.5, 79], "600 K": [0.076, 0.76, 7.6, 79], "900 K": [0.077, 0.77, 7.7, 78]}, "third": {"300 K": [0.0052, 0.047, 0.27, 2.3], "600 K": [0.0028, 0.028, 0.25, 2.3], "900 K": [0.0025, 0.024, 0.24, 2.3]}}, "undoped_seebeck_coefficient_microvolt_per_K": {"900 K": -78}, "undoped_seebeck_coefficient_with_scattering_by_density_of_states_microvolt_per_K": {"900 K": 624}, "undoped_seebeck_coefficient_by_axis_microvolt_per_K": {"best conducting": {"900 K": -120}, "second": {"900 K": -211}, "third": {"900 K": 771}}, "undoped_conductivity_over_relaxation_time_1e18_per_ohm_m_s": {"900 K": 0.00063}, "undoped_conductivity_over_relaxation_time_by_axis_1e18_per_ohm_m_s": {"best conducting": {"900 K": 0.00094}, "second": {"900 K": 0.00077}, "third": {"900 K": 0.00017}}, "undoped_carriers_of_each_sign_per_cm3": {"900 K": 5600000000000000.0}, "fermi_level_above_the_conduction_band_bottom_eV": {"300 K": [-0.08, -0.01, 0.06, 0.24], "600 K": [-0.23, -0.11, 0.01, 0.23], "900 K": [-0.41, -0.23, -0.05, 0.21]}, "conductivity_mass_in_electron_masses": {"300 K": [0.51, 0.52, 0.53, 0.49], "600 K": [0.51, 0.51, 0.51, 0.49], "900 K": [0.51, 0.51, 0.51, 0.5]}, "seebeck_mass_in_electron_masses": {"300 K": [1.5, 1.5, 1.8, 1.8], "600 K": [1.8, 1.8, 1.8, 1.7], "900 K": [1.7, 1.7, 1.7, 1.6]}, "highest_power_factor_over_relaxation_time_1e10_W_per_m_K2_s": {"300 K": 21, "600 K": 58, "900 K": 93}, "doping_at_that_power_factor_per_cm3": {"300 K": 3e+20, "600 K": 5e+20, "900 K": 7e+20}, "seebeck_coefficient_at_that_power_factor_microvolt_per_K": {"300 K": -120, "600 K": -140, "900 K": -156}, "gap_of_these_bands_eV": 1.51}, "ground_state": {"method": "r²SCAN", "program": "dft", "energy_above_hull_meV_per_atom": 0, "magnetic_order": "none"}, "notes_on_the_results": {"notes": ["The bands are r²SCAN's, corrected by a fit to HSE06's own levels at 53 k-points. Near the edges the fit misses a point that is left out of it by about 2 meV, on average.", "The bands have a gap of 1.51 eV, against a gap of 1.15 eV in r²SCAN with spin–orbit coupling.", "Within 0.3 eV of their bottom, the conduction bands have minima at the zone-boundary point k = (0, 1, 0) (one valley) and at the zone-boundary point k = (1, 0, −0.5) (one valley, 0.09 eV higher). Here k is in the reciprocal axes of the conventional cell. Valleys with a barrier of under 15 meV between them count as one.", "The undoped values hang on the gap, and the coefficient above all on the assumption that electrons and holes have the same relaxation time. At 900 K the two sets disagree even in its sign, so the bands alone don't settle it. At 900 K they hold only for a perfect crystal, since a real one's defects can outnumber so few carriers. At 900 K the coefficient can be tens of μV/K off, since the sums count no state over 18 kT from the Fermi level. At 300 and 600 K the gap is too wide for the sums to give them.", "The values without an axis are for grains of all orientations side by side. In so low a symmetry the axes are the conductivity's principal ones, which are found anew at each doping and temperature. It can conduct under 5% as well along the third as it does at best, so the coefficient there is of little use.", "The remaining notes are on the crystal's structure and ground state.", "The crystal's relaxation began in space group P-1 with 8 atoms in the primitive cell, and ended within 0.03 Å of the higher symmetry of space group C2/c."]}, "run_times": {"this_property": ["r²SCAN+SOC single point with band energies, 8 runs (8 atoms, 4×4×4 k-mesh): from 9 s (bands at 10 k-points) to 34 s (bands at 153 k-points) on 16 vCPUs (AMD EPYC), summing to 2.6 min.", "Gaussian-process model of a hybrid's correction to the bands, 3 runs: 1 to 2 s each on 4 vCPUs, summing to 4 s.", "HSE06+SOC single point with band energies, 2 runs (8 atoms, 36 k-points, light settings): 61 s (bands at 19 k-points) and 63 s (bands at 15 k-points) on 16 vCPUs (AMD EPYC).", "BoltzTraP2, band interpolation and Boltzmann transport (8 atoms, 6 bands, 659 irreducible k-points): 14 s on 4 vCPUs (AMD EPYC).", "BoltzTraP2, band interpolation and search for valleys (8 atoms, 6 bands, 659 irreducible k-points): 11 s on 4 vCPUs (AMD EPYC).", "Together these used 77 vCPU-minutes."]}}